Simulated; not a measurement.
{"material": "In₀.₃₁₂₅Al₀.₆₈₇₅N/In₀.₃₇₅Ga₀.₆₂₅N on In₀.₁₈₇₅Ga₀.₈₁₂₅N(0001)", "family": "junctions of wurtzite nitrides and oxides", "design": {"substrate": "In0.1875Ga0.8125N", "face": "0001", "first": "In0.3125Al0.6875N", "second": "In0.375Ga0.625N"}, "junction": "In₀.₃₁₂₅Al₀.₆₈₇₅N/In₀.₃₇₅Ga₀.₆₂₅N on In₀.₁₈₇₅Ga₀.₈₁₂₅N(0001)", "substrate": "In0.1875Ga0.8125N", "face": "0001", "method": "VASP 6.6.1, with our DFT code for larger cells. Each layer is strained to the substrate's lattice and relaxed in r²SCAN+rVV10. Its band edges are HSE06's, plus the shift that spin–orbit coupling gives the valence edge in r²SCAN. A superlattice of the two, relaxed in r²SCAN, lines them up. An alloy's conduction edge is the centre of its lowest unfolded valley. For both layers, our DFT code then relaxed the small cell and several random ones of 256 atoms in r²SCAN+rVV10, under the same strain, and calculated their levels in HSE06. The random cells' mean edges take the place of the small cell's. They are lined up with that cell by the mean potential at their atoms. The two programs' energies are matched at the small cell's highest filled and lowest empty levels, and our DFT code's unfolded weights are scaled to match VASP's in the small cell. The superlattice, the spin–orbit shift and the structures that are shown are the small cell's.", "check_against_measurements": {"summary": "Against ten measured wurtzite junctions, all with GaN or ZnO as one side, changes in the barrier for holes were worse than predicting none. That comes from ScAlN on GaN, which missed a second-hand value (Jin et al., 2020, as quoted by Lonergan et al., 2026) by 0.79 eV. Our DFT code gives the same barrier within 0.01, and the cause is unchecked. Scandium was left out of these rules after that was seen. The other nine missed by 0.07 on average, where their measured barriers average only 0.11 and none is over 0.25, so they miss the bar too. Of four barriers for electrons, two came out at about half the measured value, and one at over twice it. Larger barriers are unchecked, and the gaps weren't scored.", "properties": {"barrier for electrons": {"bar": "missed, with only four measured junctions against the six needed, which were 0.18 eV off on barriers that average 0.33", "least_change_taken_as_resolved": "0.35 eV"}, "barrier for holes": {"bar": "missed, with an error in a change of 0.25 eV, or 0.09 without one junction with scandium, where predicting no change has 0.17 and the bar is half of that", "least_change_taken_as_resolved": "0.35 eV"}}, "failed": {"barrier for holes, counting one junction with scandium, which was then left out of the family": "an error in a change of 0.25 eV, against a bar of 0.09 and 0.17 for predicting no change"}}, "limits": "The atoms are at rest and the interfaces abrupt. Each layer is taken as coherent and uniform, whether or not it could be grown so. This method's gaps are mostly too small, by up to about 0.3 eV in cubic III–V compounds, 0.5 in cubic II–VI ones and 0.9 in ZnO, so it can close a narrow gap that is really open. On this polar face the layers' polarisation gives them fields. The barriers are the steps at the interfaces, without those. In both layers, the small cell lines indium up in a chain, which tends to lift and split its top valence levels. That is why the edges are from larger cells. The splitting and the structures that are shown, the superlattice's too, have the chain, and aren't the random alloy's. The random cells' standard errors are only from the scatter between them, and their edges aren't known to have converged with their size. In the first layer, the highest level of some random cells is a tail state with little of Γ's weight, and their band itself lies lower. The line-up is the mean over two cuts of the alloy's cell, of which the first is shown. The check against measurements was made without the larger cells, so it doesn't test that step.", "definition": "A barrier is the step in energy that a carrier meets in passing from the first layer into the second, as the mean of the superlattice's two interfaces. For electrons it is the second layer's conduction edge less the first's, and for holes the first layer's valence edge less the second's.", "barriers_eV": {"HSE06": {"electrons": -0.729, "holes": -0.489}, "HSE06 with spin–orbit coupling": {"electrons": -0.729, "holes": -0.49}}, "alignment_as_calculated": "of type I, with both carriers in the second layer", "fields_along_0001_in_the_superlattices_layers_MV_per_cm": [3.2, -3.7], "first_layer": {"material": "In0.3125Al0.6875N", "cell": "one special quasirandom structure of 32 atoms, and 12 random cells of 256 for its edges", "unstrained_a_by_Vegards_law_A": 3.24, "mean_strain_in_plane_percent": 0.31, "strain_along_growth_axis_percent": 0.28, "mean_tensile_stress_in_plane_GPa": 1.9, "mean_bond_lengths_A": {"Al–N": 1.924, "In–N": 2.116}, "band_gap_eV": {"HSE06": 3.167, "HSE06 with spin–orbit coupling": 3.17}, "standard_errors_of_the_random_cells_mean_eV": {"valence_edge": 0.023, "conduction_edge": 0.01, "gap": 0.03}, "small_cells_HSE06_valleys_above_its_own_conduction_edge_eV": {"Γ": [0.0], "U": [2.09, 2.09, 2.1], "K": [2.78], "M": [2.92, 2.9, 2.94]}, "small_cells_r2SCAN_splitting_of_top_two_valence_bands_by_strain_and_its_low_symmetry_eV": 0.053, "small_cells_own_highest_level_above_the_valence_edge_eV": 0.219, "structure_before_relaxing": {"cell_A": [[6.5, 0.0, 0.0], [-3.25, 5.629, 0.0], [0.0, 0.0, 10.385]], "symbols": ["In", "N", "Al", "N", "In", "N", "Al", "N", "In", "N", "Al", "N", "Al", "N", "Al", "N", "Al", "N", "In", "N", "Al", "N", "Al", "N", "In", "N", "Al", "N", "Al", "N", "Al", "N"], "positions_A": [[-0.0, 1.876, 1.298], [-0.0, 1.876, 3.245], [1.625, 0.938, 3.894], [1.625, 0.938, 0.649], [-0.0, 1.876, 6.49], [-0.0, 1.876, 8.438], [1.625, 0.938, 9.087], [1.625, 0.938, 5.841], [-1.625, 4.691, 1.298], [-1.625, 4.691, 3.245], [-0.0, 3.753, 3.894], [-0.0, 3.753, 0.649], [-1.625, 4.691, 6.49], [-1.625, 4.691, 8.438], [-0.0, 3.753, 9.087], [-0.0, 3.753, 5.841], [3.25, 1.876, 1.298], [3.25, 1.876, 3.245], [4.875, 0.938, 3.894], [4.875, 0.938, 0.649], [3.25, 1.876, 6.49], [3.25, 1.876, 8.438], [4.875, 0.938, 9.087], [4.875, 0.938, 5.841], [1.625, 4.691, 1.298], [1.625, 4.691, 3.245], [3.25, 3.753, 3.894], [3.25, 3.753, 0.649], [1.625, 4.691, 6.49], [1.625, 4.691, 8.438], [3.25, 3.753, 9.087], [3.25, 3.753, 5.841]]}, "structure_after_relaxing": {"cell_A": [[6.5, 0.0, 0.0], [-3.25, 5.629, 0.0], [0.0, 0.0, 10.433]], "symbols": ["In", "N", "Al", "N", "In", "N", "Al", "N", "In", "N", "Al", "N", "Al", "N", "Al", "N", "Al", "N", "In", "N", "Al", "N", "Al", "N", "In", "N", "Al", "N", "Al", "N", "Al", "N"], "positions_A": [[0.013, 1.889, 1.257], [0.131, 1.962, 3.446], [1.664, 0.957, 3.948], [1.763, 0.992, 0.521], [0.042, 1.87, 6.535], [-0.0, 1.86, 8.667], [1.65, 0.932, 9.079], [1.79, 0.873, 5.84], [-1.649, 4.686, 1.322], [-1.633, 4.685, 3.488], [0.015, 3.773, 4.015], [-0.024, 3.784, 0.434], [-1.607, 4.704, 6.493], [-1.637, 4.701, 8.422], [-0.013, 3.767, 9.031], [0.014, 3.901, 5.901], [3.227, 1.894, 1.212], [3.112, 1.973, 3.165], [4.823, 0.952, 3.94], [4.73, 1.011, 0.546], [3.247, 1.866, 6.558], [3.231, 1.875, 8.446], [4.835, 0.939, 9.071], [4.749, 0.862, 6.062], [1.64, 4.668, 1.261], [1.631, 4.535, 3.407], [3.234, 3.727, 3.989], [3.263, 3.6, 0.465], [1.624, 4.683, 6.558], [1.63, 4.682, 8.473], [3.253, 3.733, 9.015], [3.254, 3.733, 5.927]]}}, "second_layer": {"material": "In0.375Ga0.625N", "cell": "one special quasirandom structure of 32 atoms, and 6 random cells of 256 for its edges", "unstrained_a_by_Vegards_law_A": 3.317, "mean_strain_in_plane_percent": -2.02, "strain_along_growth_axis_percent": 1.45, "mean_tensile_stress_in_plane_GPa": -7.5, "mean_bond_lengths_A": {"Ga–N": 1.957, "In–N": 2.106}, "band_gap_eV": {"HSE06": 1.949, "HSE06 with spin–orbit coupling": 1.95}, "standard_errors_of_the_random_cells_mean_eV": {"valence_edge": 0.009, "conduction_edge": 0.004, "gap": 0.013}, "small_cells_HSE06_valleys_above_its_own_conduction_edge_eV": {"Γ": [0.0], "U": [2.74, 2.74, 2.72], "K": [3.73], "M": [3.85, 3.88, 3.88]}, "small_cells_r2SCAN_splitting_of_top_two_valence_bands_by_strain_and_its_low_symmetry_eV": 0.013, "small_cells_own_highest_level_above_the_valence_edge_eV": 0.043, "structure_before_relaxing": {"cell_A": [[6.5, 0.0, 0.0], [-3.25, 5.629, 0.0], [0.0, 0.0, 10.895]], "symbols": ["In", "N", "Ga", "N", "Ga", "N", "In", "N", "Ga", "N", "In", "N", "Ga", "N", "Ga", "N", "Ga", "N", "Ga", "N", "Ga", "N", "In", "N", "Ga", "N", "Ga", "N", "In", "N", "In", "N"], "positions_A": [[-0.0, 1.876, 1.362], [-0.0, 1.876, 3.405], [1.625, 0.938, 4.085], [1.625, 0.938, 0.681], [-0.0, 1.876, 6.809], [-0.0, 1.876, 8.852], [1.625, 0.938, 9.533], [1.625, 0.938, 6.128], [-1.625, 4.691, 1.362], [-1.625, 4.691, 3.405], [-0.0, 3.753, 4.085], [-0.0, 3.753, 0.681], [-1.625, 4.691, 6.809], [-1.625, 4.691, 8.852], [-0.0, 3.753, 9.533], [-0.0, 3.753, 6.128], [3.25, 1.876, 1.362], [3.25, 1.876, 3.405], [4.875, 0.938, 4.085], [4.875, 0.938, 0.681], [3.25, 1.876, 6.809], [3.25, 1.876, 8.852], [4.875, 0.938, 9.533], [4.875, 0.938, 6.128], [1.625, 4.691, 1.362], [1.625, 4.691, 3.405], [3.25, 3.753, 4.085], [3.25, 3.753, 0.681], [1.625, 4.691, 6.809], [1.625, 4.691, 8.852], [3.25, 3.753, 9.533], [3.25, 3.753, 6.128]]}, "structure_after_relaxing": {"cell_A": [[6.5, 0.0, 0.0], [-3.25, 5.629, 0.0], [0.0, 0.0, 10.919]], "symbols": ["In", "N", "Ga", "N", "Ga", "N", "In", "N", "Ga", "N", "In", "N", "Ga", "N", "Ga", "N", "Ga", "N", "Ga", "N", "Ga", "N", "In", "N", "Ga", "N", "Ga", "N", "In", "N", "In", "N"], "positions_A": [[0.009, 1.888, 1.426], [0.012, 1.766, 3.531], [1.621, 0.916, 4.143], [1.735, 0.893, 0.744], [-0.011, 1.877, 6.79], [-0.01, 1.982, 8.76], [1.646, 0.94, 9.519], [1.62, 0.919, 6.126], [-1.618, 4.707, 1.407], [-1.709, 4.758, 3.354], [-0.011, 3.773, 4.128], [-0.019, 3.863, 0.627], [-1.628, 4.669, 6.794], [-1.556, 4.627, 8.742], [-0.025, 3.759, 9.526], [-0.082, 3.703, 6.219], [3.238, 1.858, 1.502], [3.239, 1.864, 3.468], [4.879, 0.934, 4.106], [4.761, 0.901, 0.8], [3.264, 1.886, 6.69], [3.253, 1.9, 8.607], [4.843, 0.97, 9.59], [4.886, 1.025, 6.057], [1.604, 4.698, 1.404], [1.71, 4.746, 3.372], [3.264, 3.765, 4.046], [3.248, 3.733, 0.872], [1.66, 4.685, 6.838], [1.547, 4.631, 8.94], [3.275, 3.718, 9.644], [3.354, 3.713, 6.006]]}}, "superlattice_before_relaxing": {"cell_A": [[6.5, 0.0, 0.0], [-3.25, 5.629, 0.0], [0.0, 0.0, 32.027]], "symbols": ["In", "N", "Al", "N", "In", "N", "Al", "N", "In", "N", "Al", "N", "Al", "N", "Al", "N", "Al", "N", "In", "N", "Al", "N", "Al", "N", "In", "N", "Al", "N", "Al", "N", "Al", "N", "In", "N", "Al", "N", "In", "N", "Al", "N", "Al", "N", "In", "N", "In", "N", "Al", "N", "In", "N", "Ga", "N", "Ga", "N", "In", "N", "Ga", "N", "In", "N", "Ga", "N", "Ga", "N", "Ga", "N", "Ga", "N", "Ga", "N", "In", "N", "Ga", "N", "Ga", "N", "In", "N", "In", "N", "In", "N", "Ga", "N", "Ga", "N", "In", "N", "Ga", "N", "Ga", "N", "Ga", "N", "Ga", "N"], "positions_A": [[0.013, 1.889, 1.257], [0.131, 1.962, 3.446], [1.664, 0.957, 3.948], [1.763, 0.992, 0.521], [0.042, 1.87, 6.535], [-0.0, 1.86, 8.667], [1.65, 0.932, 9.079], [1.79, 0.873, 5.84], [-1.649, 4.686, 1.322], [-1.633, 4.685, 3.488], [0.015, 3.773, 4.015], [-0.024, 3.784, 0.434], [-1.607, 4.704, 6.493], [-1.637, 4.701, 8.422], [-0.013, 3.767, 9.031], [0.014, 3.901, 5.901], [3.227, 1.894, 1.212], [3.112, 1.973, 3.165], [4.823, 0.952, 3.94], [4.73, 1.011, 0.546], [3.247, 1.866, 6.558], [3.231, 1.875, 8.446], [4.835, 0.939, 9.071], [4.749, 0.862, 6.062], [1.64, 4.668, 1.261], [1.631, 4.535, 3.407], [3.234, 3.727, 3.989], [3.263, 3.6, 0.465], [1.624, 4.683, 6.558], [1.63, 4.682, 8.473], [3.253, 3.733, 9.015], [3.254, 3.733, 5.927], [0.013, 1.889, 11.69], [0.131, 1.962, 13.879], [1.664, 0.957, 14.38], [1.763, 0.992, 10.954], [-1.649, 4.686, 11.755], [-1.633, 4.685, 13.921], [0.015, 3.773, 14.448], [-0.024, 3.784, 10.866], [3.227, 1.894, 11.645], [3.112, 1.973, 13.598], [4.823, 0.952, 14.373], [4.73, 1.011, 10.979], [1.64, 4.668, 11.693], [1.631, 4.535, 13.839], [3.234, 3.727, 14.422], [3.263, 3.6, 10.898], [0.009, 1.888, 17.075], [0.012, 1.766, 19.18], [1.621, 0.916, 19.792], [1.735, 0.893, 16.393], [-0.011, 1.877, 22.439], [-0.01, 1.982, 24.409], [1.646, 0.94, 25.169], [1.62, 0.919, 21.775], [-1.618, 4.707, 17.056], [-1.709, 4.758, 19.003], [-0.011, 3.773, 19.777], [-0.019, 3.863, 16.276], [-1.628, 4.669, 22.443], [-1.556, 4.627, 24.391], [-0.025, 3.759, 25.175], [-0.082, 3.703, 21.868], [3.238, 1.858, 17.151], [3.239, 1.864, 19.117], [4.879, 0.934, 19.755], [4.761, 0.901, 16.449], [3.264, 1.886, 22.339], [3.253, 1.9, 24.257], [4.843, 0.97, 25.239], [4.886, 1.025, 21.706], [1.604, 4.698, 17.053], [1.71, 4.746, 19.021], [3.264, 3.765, 19.696], [3.248, 3.733, 16.521], [1.66, 4.685, 22.487], [1.547, 4.631, 24.589], [3.275, 3.718, 25.293], [3.354, 3.713, 21.656], [0.009, 1.888, 27.994], [0.012, 1.766, 30.099], [1.621, 0.916, 30.711], [1.735, 0.893, 27.311], [-1.618, 4.707, 27.974], [-1.709, 4.758, 29.922], [-0.011, 3.773, 30.696], [-0.019, 3.863, 27.195], [3.238, 1.858, 28.07], [3.239, 1.864, 30.036], [4.879, 0.934, 30.674], [4.761, 0.901, 27.368], [1.604, 4.698, 27.972], [1.71, 4.746, 29.939], [3.264, 3.765, 30.614], [3.248, 3.733, 27.44]]}, "superlattice_after_relaxing": {"cell_A": [[6.5, 0.0, 0.0], [-3.25, 5.629, 0.0], [0.0, 0.0, 32.027]], "symbols": ["In", "N", "Al", "N", "In", "N", "Al", "N", "In", "N", "Al", "N", "Al", "N", "Al", "N", "Al", "N", "In", "N", "Al", "N", "Al", "N", "In", "N", "Al", "N", "Al", "N", "Al", "N", "In", "N", "Al", "N", "In", "N", "Al", "N", "Al", "N", "In", "N", "In", "N", "Al", "N", "In", "N", "Ga", "N", "Ga", "N", "In", "N", "Ga", "N", "In", "N", "Ga", "N", "Ga", "N", "Ga", "N", "Ga", "N", "Ga", "N", "In", "N", "Ga", "N", "Ga", "N", "In", "N", "In", "N", "In", "N", "Ga", "N", "Ga", "N", "In", "N", "Ga", "N", "Ga", "N", "Ga", "N", "Ga", "N"], "positions_A": [[0.006, 1.84, 1.349], [0.121, 1.947, 3.518], [1.658, 0.951, 4.009], [1.748, 0.982, 0.535], [0.04, 1.869, 6.586], [-0.001, 1.862, 8.708], [1.65, 0.935, 9.127], [1.792, 0.872, 5.891], [-1.688, 4.689, 1.386], [-1.646, 4.684, 3.545], [0.008, 3.768, 4.065], [-0.03, 3.757, 0.643], [-1.607, 4.702, 6.547], [-1.637, 4.703, 8.465], [-0.012, 3.77, 9.079], [0.01, 3.899, 5.944], [3.216, 1.886, 1.228], [3.099, 1.97, 3.189], [4.802, 0.952, 4.006], [4.724, 0.998, 0.574], [3.245, 1.865, 6.617], [3.23, 1.877, 8.494], [4.835, 0.94, 9.12], [4.745, 0.862, 6.116], [1.656, 4.67, 1.342], [1.631, 4.535, 3.474], [3.228, 3.722, 4.05], [3.246, 3.594, 0.473], [1.62, 4.68, 6.61], [1.629, 4.682, 8.514], [3.252, 3.735, 9.065], [3.252, 3.727, 5.976], [0.012, 1.895, 11.731], [0.134, 1.973, 13.903], [1.669, 0.975, 14.407], [1.763, 0.998, 10.993], [-1.645, 4.692, 11.798], [-1.625, 4.696, 13.955], [0.021, 3.779, 14.489], [-0.021, 3.789, 10.906], [3.23, 1.9, 11.683], [3.119, 1.982, 13.624], [4.827, 0.968, 14.421], [4.731, 1.014, 11.015], [1.64, 4.674, 11.741], [1.635, 4.549, 13.879], [3.24, 3.733, 14.446], [3.264, 3.608, 10.939], [0.062, 1.873, 17.053], [0.029, 1.773, 19.157], [1.632, 0.924, 19.755], [1.777, 0.91, 16.286], [-0.005, 1.881, 22.38], [-0.007, 1.983, 24.355], [1.644, 0.939, 25.112], [1.63, 0.92, 21.739], [-1.616, 4.724, 16.989], [-1.715, 4.774, 18.949], [-0.013, 3.787, 19.712], [0.024, 3.876, 16.371], [-1.617, 4.671, 22.398], [-1.551, 4.625, 24.348], [-0.025, 3.755, 25.122], [-0.079, 3.706, 21.811], [3.25, 1.882, 17.11], [3.244, 1.88, 19.081], [4.891, 0.943, 19.704], [4.787, 0.902, 16.527], [3.272, 1.886, 22.295], [3.253, 1.896, 24.214], [4.85, 0.964, 25.171], [4.891, 1.03, 21.662], [1.657, 4.694, 17.064], [1.738, 4.743, 19.02], [3.283, 3.77, 19.675], [3.265, 3.734, 16.366], [1.66, 4.686, 22.425], [1.543, 4.625, 24.532], [3.274, 3.719, 25.228], [3.366, 3.714, 21.631], [-0.011, 1.874, 27.946], [-0.02, 1.747, 30.068], [1.628, 0.921, 30.616], [1.716, 0.886, 27.262], [-1.635, 4.698, 27.915], [-1.739, 4.75, 29.87], [-0.024, 3.773, 30.6], [-0.03, 3.852, 27.153], [3.23, 1.852, 27.984], [3.23, 1.861, 29.94], [4.833, 0.925, 30.625], [4.752, 0.892, 27.3], [1.595, 4.693, 27.905], [1.699, 4.747, 29.876], [3.234, 3.743, 30.543], [3.235, 3.73, 27.376]]}, "run_times": ["r²SCAN+rVV10 relaxation of the 32-atom cell in our DFT code, 2 runs (32 atoms): 24 to 54 s each on 16 vCPUs (Intel Xeon).", "HSE06 levels of the 32-atom cell in our DFT code, 2 runs (32 atoms): 48 to 61 s each on 16 vCPUs (Intel Xeon).", "r²SCAN+rVV10 relaxation of a random cell of 256 atoms in our DFT code, 18 runs (256 atoms): 121 to 509 s each on 32 vCPUs (AMD EPYC, Intel Xeon).", "HSE06 levels of a random cell of 256 atoms in our DFT code, 12 runs (256 atoms): 101 to 302 s each on 32 vCPUs (AMD EPYC, Intel Xeon).", "HSE06 levels of a random cell of 256 atoms in our DFT code, 6 runs (256 atoms): 17 to 20 s each on one H100."]}